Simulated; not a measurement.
{"formula": "ScTi2Sb", "space_group": "Cmcm", "property": "Mössbauer parameters", "of": {"nucleus": "121Sb"}, "method": {"name": "r²SCAN", "program": "dft", "known_error": "In our tests its isomer shifts missed 16 measured ones by 0.5 mm/s on average, and its quadrupole couplings missed 83 measured ones of various elements, three of them Sb's, by 10% in the median."}, "notes": ["The parameters are for atoms at rest. Velocities are for the γ ray of 37.13 keV. The coupling is eQVzz, for the ground level's tabulated quadrupole moment Q of −543 mb (Stone, IAEA, INDC(NDS)-0833, 2021).", "The hyperfine field rests on the calculated magnetic order, leaves out its orbital and dipolar parts, and isn't given as a value. At Sb in Pd₂MnSb it was 15% too large (Phys. Rev. C 13, OSTI 7362589).", "The isomer shift is against InSb, from the density at the nucleus by a straight line that is fitted to the measured shifts of 16 sites. In our tests that line put InSb itself at +0.47 mm/s, and not at zero. How well it ranks similar crystals hasn't been tested.", "Spin–orbit coupling is left out, which can move the gradients at and beside Sb. In our tests it moved some heavy elements' by next to nothing, and Bi's in Bi₂Se₃ by over half.", "The gradients are those of the magnetic state, whose order, uneven filling of the orbitals or slight distortion can give a site a gradient or an asymmetry that the structure's symmetry forbids."], "caution": "The crystal's structure or ground state is in some doubt; see the notes after the results.", "values": {"sites": {"Sb": {"isomer_shift_mm_per_s": 2.08, "quadrupole_coupling_mm_per_s": -1.67, "Vzz_1e21_V_per_m2": 3.8, "asymmetry": 0.03, "Vzz_axis": "along b (towards a neighbouring Sc)", "contact_hyperfine_field_T": null}}}, "structure": {"cell": {"a": 4.032, "b": 19.91, "c": 4.028}, "sites": [["Sc", "4c", 0, 0.1926, 0.25], ["Ti", "4c", 0, 0.5517, 0.25], ["Ti", "4c", 0, 0.9476, 0.25], ["Sb", "4c", 0, 0.3402, 0.25]], "relaxed_in": "r²SCAN", "starting_structure": "a guess, made by putting other elements into another crystal's structure, and relaxing or resizing it with learned potentials"}, "ground_state": {"method": "r²SCAN", "program": "dft", "energy_above_hull_meV_per_atom": 0, "magnetic_order": "antiferromagnetic", "kind_of_order_is_decided_in_this_method": false}, "notes_on_the_results": {"notes": ["At Sb the calculation gives a contact hyperfine field of size 4.8 T.", "By Löwdin's projections, Sb's valence shell holds 1.55 s and 4.09 p electrons, of which the p orbital along the axis of Vzz holds 1.36 electrons, and the two across it 1.37 each on average. These counts move charge from anions to cations, so they compare only between sites with like neighbours, and to about 0.03 electron. In our tests an imbalance of under 0.2 electron followed the gradient poorly. In a few test crystals an s electron was worth about −19 mm/s of shift, and a p electron +1.", "The remaining notes are on the crystal's structure and ground state.", "The magnetic order is undecided, since the lowest states are too close to rank with confidence. DFT often gives a metal weak moments that the real one lacks, so this one's may not be real."]}, "run_times": {"this_property": ["r²SCAN single point with electric field gradients, 2 runs (8 atoms, spin-polarised): 1.8 min (1,152 k-points) and 3.1 min (2,520 k-points) on 16 vCPUs (AMD EPYC).", "r²SCAN single point (8 atoms, 560 k-points, spin-polarised): 89 s on 16 vCPUs (Intel Xeon).", "Together these used 1.7 vCPU-hours."]}}